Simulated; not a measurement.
{"formula": "CsPuO2(CO3)", "space_group": "P6_3/mmc", "property": "orbital make-up of the electronic states", "method": {"name": "r²SCAN+U (U = 1 eV on Pu), with Löwdin's projections of the states", "program": "dft", "known_error": "We haven't tested it with a U on an f shell, and without a U another choice of orbitals often changes a share by 10 to 60% of itself, and typically moves a centre by 0.1 eV, or by 0.3 for an early metal's d and 0.7 for a metal's p."}, "notes": ["The DFT code projects the states on free atoms' orbitals, made orthogonal by Löwdin's method, and our own script averages over energy, so counts and shares are approximate.", "A shell's centre is the mean energy of the middle 80% of its filled states, over all its element's atoms, and its marks are the means around their 10% and 90% points. Its count includes its share of the bonds, so a formally empty shell has one too.", "What a shell has below the lowest energy that is counted, as in the 2s bands of N, O and F, is left out, so its count can be short.", "Energies are from the valence-band top, and states are counted down to −12 eV, or −17 for Cs 5p. A shell may have gaps between its marks, so its centre is a mean and needn't be a level. Weight in a distant band can pull a mark far out, and the centre too.", "The U lowers the filled states of the shell that it acts on and raises the empty ones, so these figures depend on its size.", "In reality the 5f states of Pu are much changed by spin–orbit coupling and by correlation, which are left out, so their figures are only a rough guide.", "The shares of the highest filled and the lowest empty state are means over any states that are degenerate with them. Those within 0.3 eV can differ, since a flatter band nearby can outweigh that state.", "The rest of the states lies in shells that aren't named, such as most elements' outer s, or in no orbital, as between the atoms. Most metals' empty p shells aren't projected on, so their neighbours' counts and shares take in part of that weight.", "The empty d shell of Cs isn't projected on, so the other atoms' shares take in part of that weight.", "The d shell of Pu is wide enough to take in part of the neighbours' states, so its weight in the filled states can be too high.", "These states are calculated without spin–orbit coupling, which would split Cs 5p.", "The remaining notes are on the crystal's structure and ground state.", "With spin–orbit coupling a gap in r²SCAN+U is usually too narrow, so it needn't be nearer the real one than the gap without.", "r²SCAN+U can choose the wrong magnetic order, or give one to a crystal that really has none."], "caution": "The crystal's structure or ground state is in some doubt; see the notes after the results.", "values": {"filled_shells": {"Cs 5p": {"electrons_per_atom": 5.9, "centre_eV": -6.77, "lower_mark_eV": -7.2, "upper_mark_eV": -5.8}, "Pu 6d": {"electrons_per_atom": 1.5, "centre_eV": -4.08, "lower_mark_eV": -7.3, "upper_mark_eV": -2.5}, "Pu 5f": {"electrons_per_atom": 5.0, "centre_eV": -0.97, "lower_mark_eV": -2.8, "upper_mark_eV": 0.0}, "C 2p": {"electrons_per_atom": 1.4, "centre_eV": -6.69, "lower_mark_eV": -7.3, "upper_mark_eV": -5.9}, "O 2p": {"electrons_per_atom": 4.5, "centre_eV": -3.42, "lower_mark_eV": -7.2, "upper_mark_eV": -2.0}}, "shares_within_0.3_eV_of_the_valence_band_top_percent": {"Pu 5f": 95, "O 2p": 3, "the rest": 1}, "shares_within_0.3_eV_of_the_conduction_band_bottom_percent": {"Pu 5f": 78, "O 2p": 18, "the rest": 4}, "shares_of_the_highest_filled_state_percent": {"Pu 5f": 93, "O 2p": 6, "the rest": 1}, "shares_of_the_lowest_empty_state_percent": {"Pu 5f": 74, "O 2p": 20, "the rest": 5}}, "structure": {"cell": {"a": 5.12, "c": 11.977}, "sites": [["Cs", "2a", 0, 0, 0], ["Pu", "2c", "1/3", "2/3", 0.25], ["C", "2d", "1/3", "2/3", 0.75], ["O", "4f", "1/3", "2/3", 0.0995], ["O", "6h", 0.8115, 0.623, 0.25]], "relaxed_in": "r²SCAN+U (U = 1 eV on Pu)", "starting_structure": "a calculated one, made by putting other elements into a structure from the Materials Project or the Crystallography Open Database and relaxing it with the learned potential PET-OMat"}, "ground_state": {"method": "r²SCAN+U", "program": "dft", "energy_above_hull_meV_per_atom": 0, "magnetic_order": "antiferromagnetic"}, "notes_on_the_results": {"notes": ["The highest energy at which Cs 5p holds most of the states is −6.68 eV, with no empty range between that and the next filled states.", "The remaining notes are on the crystal's structure and ground state.", "The ground state's moments on plutonium are the spins alone, without the orbital moments that spin–orbit coupling brings. The real moments on plutonium, and their order, may be quite different, or they may vanish.", "The electrons with a U may settle in several states, and this is the lowest that a search found in this cell."]}, "run_times": {"this_property": ["r²SCAN+U single point with density of states (32 atoms, 45 k-points, 385-point k-mesh for the density of states, spin-polarised): 2.2 min on 16 vCPUs (Intel Xeon)."]}}